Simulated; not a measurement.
{"material": "Pm-3m LaPd₃(100) on Fm-3m ZrN(100)", "family": "joints between two conductors", "design": {"substrate": "ZrN", "film": "LaPd3", "fit": 1}, "method": "One abrupt interface between two stoichiometric slabs in vacuum, at 0 K, with the film strained to the substrate. Indices are on the axes of each space group's standard setting. Each crystal was relaxed beforehand in r²SCAN+rVV10 in VASP. The learned potential PET-MAD ranked its faces and endings, and with D3 chose the arrangement, and but for magnetic metals and some other magnets set the film's thinning and inner displacements and each slab's far face, which DFT holds as they are. r²SCAN+rVV10 in our DFT code (PAW, 480 eV, dipole correction) relaxed up to 6 Å on each side of the interface, and the same atoms of each slab alone, for up to three pairs of endings. The values are those of the pair with the highest work of separation less the cost of its two cuts, which is the potential's less what the bare slabs gain in DFT.", "check_against_measurements": {"summary": "The works were compared with published values for 30 pairs. The 6 pairs of solid elements, whose values rest on estimated surface energies, were 0.27 J/m² off (root mean square), but the 24 of a metal on a carbide, nitride or boride, mostly measured as liquid drops and then raised by 28% (the median by which the solid metals' calculated surface energies exceed their liquids' measured surface tensions), were 1.3 J/m² too high on average, and their differences hardly beat predicting none (1.15 against 1.26 J/m²). The work functions of 41 faces, nearly all of elements, were 0.31 eV off, and 0.11 eV too low on average. Works between other compounds, and the distance, are unchecked. About a fifth of the library was added after this comparison: most of its magnets, ordered alloys and semimetals, every crystal of over 24 atoms, and those with Pr, Nd or a noble gas.", "properties": {"work of separation": {"bar": "missed, with an error in a change of 1.18 J/m², against a bar of 0.45 and 1.44 for predicting no change", "least_change_taken_as_resolved": "1.45 J/m²"}, "contact potential": {"bar": "missed, with an error in a change of 0.41 eV, against a bar of 0.30 and 0.82 for predicting no change", "least_change_taken_as_resolved": "0.45 eV"}}}, "warnings": ["Nothing tests how far the two crystals would react in time, or whether this interface could be grown. Other faces, endings or oxygen contents can give very different values."], "substrate": {"formula": "ZrN", "space_group": "Fm-3m", "lattice_lengths_A": [4.58, 4.58, 4.58], "face": "(100)", "cells_in_the_ending": 1, "outer_planes_before_relaxing": "ZrN, ZrN at 2.3 Å", "on_the_relaxed_bare_face": "each element's outermost atom lies at a depth of 0.0 Å for N and 0.2 Å for Zr", "bare_work_function_eV": 2.15}, "film": {"formula": "LaPd3", "space_group": "Pm-3m", "lattice_lengths_A": [4.184, 4.184, 4.184], "face": "(100)", "cells_in_the_ending": 1, "outer_planes_before_relaxing": "Pd₂, LaPd at 2.1 Å", "on_the_relaxed_bare_face": "each element's outermost atom lies at a depth of 0.0 Å for Pd and 2.0 Å for La", "note": "The lattice lengths are the unstrained crystal's, and the bare levels the strained film's.", "bare_work_function_eV": 4.88}, "fit": "5 cells of LaPd₃(100) on 8 of ZrN(100), with [02-1] along [001], in 83.9 Å² and 156 atoms; the film is strained by −2.1% and −2.1% in the plane and +2.0% along its normal", "values": {"work_of_separation_J_per_m2": 2.7, "shortest_distance_across_A": 2.27, "contact_potential_eV": 2.73}, "standard_errors": {}, "definitions": {"work_of_separation_J_per_m2": "The energy to part the interface into two relaxed slabs, with the film still strained.", "shortest_distance_across_A": "The shortest distance between an atom of the substrate and one of the film.", "contact_potential_eV": "The film's work function less the substrate's, on the bare faces that join."}, "search": ["the learned potential PET-MAD, with D3's dispersion, relaxed 32 placings of 2 pairs of endings, and has a work of separation of 2.57 J/m² for this one", "ZrN ends, before relaxing and in one cell of its face, in ZrN, ZrN at 2.3 Å", "LaPd₃ ends, before relaxing and in one cell of its face, in Pd₂, LaPd at 2.1 Å"], "other_endings": ["in the same DFT with LaPd₃ ending in LaPd, Pd₂ at 2.1 Å, which ranks 1.36 J/m² behind: contact potential +0.92 eV and work of separation 1.36 J/m², with a bare work function of 3.07 eV for LaPd₃ and Pd–Zr nearest across (its joined cell's furthest atom, of Zr, moved 0.22 Å)"], "bonding": "shortest distance across 2.27 Å (Pd–N, the film's atom first); contacts within 1.17 times their covalent radii and 0.7 Å of both atoms' shortest: Pd–N 2.4 per nm² at 2.27 Å, Pd–Zr 19.1 per nm² at 2.63–3.21 Å", "structure": {"cell_A": [[6.477, 6.477, 0.0], [-6.477, 6.477, 0.0], [0.0, 0.0, 38.4]], "symbols": "Zr N Zr N Zr N Zr N Zr N Zr N Zr N Zr N Zr N Zr N Zr N Zr N Zr N Zr N Zr N Zr N Zr N Zr N Zr N Zr N Zr N Zr N Zr N Zr N Zr N Zr N Zr N Zr N Zr N Zr N Zr N Zr N Zr N Zr N Zr N Zr N Zr N Zr N Zr N Zr N Zr N Zr N Zr N Zr N Zr N Zr N Zr N Zr N La Pd Pd Pd La Pd Pd Pd La Pd Pd Pd La Pd Pd Pd La Pd Pd Pd La Pd Pd Pd La Pd Pd Pd La Pd Pd Pd La Pd Pd Pd La Pd Pd Pd La Pd Pd Pd La Pd Pd Pd La Pd Pd Pd La Pd Pd Pd La Pd Pd Pd", "substrate_atoms": 96, "positions_from_the_learned_potential_A": [[-1.62, 4.86, 7.0], [-3.23, 6.48, 6.79], [3.24, 9.71, 9.18], [-1.62, 4.86, 9.15], [-1.62, 4.86, 11.46], [-0.0, 3.24, 11.46], [-3.24, 3.24, 13.75], [-1.62, 4.86, 13.75], [-1.62, 4.85, 16.03], [-3.24, 3.25, 16.13], [-3.17, 3.3, 18.46], [-1.6, 4.86, 18.24], [-1.62, 8.1, 7.0], [-3.23, 9.72, 6.79], [-3.24, 6.48, 9.18], [-1.62, 8.1, 9.15], [-1.62, 8.1, 11.46], [-0.0, 6.48, 11.46], [-3.24, 6.48, 13.75], [-1.62, 8.1, 13.75], [-1.62, 8.1, 16.02], [-3.24, 6.48, 16.12], [-3.28, 6.54, 18.44], [-1.62, 8.1, 18.19], [-4.86, 8.1, 7.0], [0.0, 3.24, 6.79], [-0.0, 12.95, 9.18], [-4.86, 8.1, 9.15], [1.62, 1.62, 11.46], [-3.24, 6.48, 11.46], [0.0, 0.0, 13.75], [1.62, 1.62, 13.75], [1.61, 1.62, 16.03], [0.0, 12.95, 16.12], [6.41, 6.42, 18.46], [-4.85, 8.08, 18.24], [1.62, 4.86, 7.0], [0.0, 6.48, 6.79], [-0.0, 3.24, 9.18], [1.62, 4.86, 9.15], [1.62, 4.86, 11.46], [3.24, 3.24, 11.46], [0.0, 3.24, 13.75], [1.62, 4.86, 13.75], [1.62, 4.86, 16.03], [0.01, 3.24, 16.13], [0.06, 3.17, 18.47], [1.62, 4.86, 18.26], [1.62, 8.1, 7.0], [0.0, 9.72, 6.79], [-0.0, 6.48, 9.18], [1.62, 8.1, 9.15], [1.62, 8.1, 11.46], [3.24, 6.48, 11.46], [0.0, 6.48, 13.75], [1.62, 8.1, 13.75], [1.63, 8.1, 16.03], [0.0, 6.47, 16.13], [-0.06, 6.44, 18.44], [1.62, 8.11, 18.24], [-4.86, 4.86, 7.0], [-6.47, 6.48, 6.79], [-0.0, 9.71, 9.18], [-4.86, 4.86, 9.15], [1.62, 11.34, 11.46], [3.24, 9.72, 11.46], [-0.0, 9.72, 13.75], [1.62, 11.34, 13.75], [1.62, 11.33, 16.03], [0.01, 9.72, 16.13], [0.04, 9.65, 18.45], [-4.86, 4.86, 18.26], [-1.62, 11.34, 7.0], [3.24, 6.48, 6.79], [-3.24, 9.71, 9.18], [-1.62, 11.33, 9.15], [4.86, 4.86, 11.46], [-0.0, 9.72, 11.46], [3.24, 3.24, 13.75], [4.86, 4.86, 13.75], [4.86, 4.86, 16.03], [3.24, 3.24, 16.13], [-3.17, 9.75, 18.44], [4.85, 4.85, 18.25], [-1.62, 1.62, 7.0], [-3.23, 3.24, 6.79], [3.24, 6.48, 9.18], [-1.62, 1.62, 9.15], [4.86, 8.1, 11.46], [6.48, 6.48, 11.46], [3.24, 6.48, 13.75], [4.86, 8.1, 13.75], [-1.62, 1.62, 16.03], [3.23, 6.48, 16.13], [3.18, 6.54, 18.46], [-1.62, 1.62, 18.22], [4.83, 8.1, 31.61], [-0.35, 11.98, 31.21], [0.3, 0.97, 29.34], [4.19, 6.15, 29.34], [4.83, 8.1, 27.17], [-0.35, 11.98, 27.18], [0.31, 0.99, 25.06], [4.19, 6.14, 25.06], [4.83, 8.1, 23.01], [-0.31, 11.98, 22.95], [0.29, 1.07, 20.87], [4.3, 6.18, 20.87], [-4.24, 6.81, 31.61], [-2.94, 4.21, 31.21], [-2.29, 6.15, 29.34], [1.59, 11.33, 29.34], [-4.24, 6.8, 27.17], [-2.94, 4.21, 27.18], [-2.29, 6.16, 25.04], [1.59, 11.34, 25.07], [-4.24, 6.78, 22.91], [-2.99, 4.22, 22.93], [-2.23, 6.14, 20.86], [1.61, 11.33, 20.54], [3.53, 4.21, 31.61], [-1.65, 8.1, 31.21], [-1.0, 10.04, 29.34], [-3.59, 8.74, 29.34], [3.53, 4.21, 27.17], [-1.65, 8.1, 27.18], [-1.0, 10.04, 25.05], [-3.59, 8.75, 25.04], [3.51, 4.22, 22.91], [-1.65, 8.11, 22.94], [-1.05, 10.08, 20.85], [-3.61, 8.7, 20.85], [0.94, 9.4, 31.61], [2.24, 6.8, 31.21], [2.89, 8.74, 29.34], [0.3, 7.45, 29.34], [0.94, 9.39, 27.17], [2.24, 6.8, 27.18], [2.87, 8.74, 25.06], [0.3, 7.45, 25.04], [0.95, 9.42, 22.92], [2.23, 6.76, 22.93], [2.89, 8.64, 20.86], [0.32, 7.52, 20.86], [-0.35, 5.51, 31.61], [0.94, 2.92, 31.21], [1.59, 4.86, 29.34], [-1.0, 3.56, 29.34], [-0.35, 5.51, 27.17], [0.94, 2.92, 27.18], [1.59, 4.86, 25.07], [-1.01, 3.58, 25.06], [-0.33, 5.5, 22.91], [0.96, 2.96, 22.94], [1.6, 4.89, 20.54], [-1.1, 3.55, 20.86]], "relaxed_positions_A": [[-1.62, 4.86, 7.0], [-3.23, 6.48, 6.79], [3.24, 9.71, 9.18], [-1.62, 4.86, 9.15], [-1.62, 4.86, 11.46], [0.0, 3.24, 11.46], [-3.24, 3.24, 13.75], [-1.62, 4.86, 13.75], [-1.62, 4.85, 16.03], [-3.24, 3.24, 16.14], [-3.18, 3.3, 18.48], [-1.61, 4.86, 18.24], [-1.62, 8.1, 7.0], [-3.23, 9.72, 6.79], [-3.24, 6.48, 9.18], [-1.62, 8.1, 9.15], [-1.62, 8.1, 11.46], [0.0, 6.48, 11.46], [-3.24, 6.48, 13.75], [-1.62, 8.1, 13.75], [-1.62, 8.1, 16.02], [-3.24, 6.48, 16.15], [-3.28, 6.55, 18.46], [-1.62, 8.1, 18.16], [-4.86, 8.1, 7.0], [0.0, 3.24, 6.79], [-0.0, 12.95, 9.18], [-4.86, 8.1, 9.15], [1.62, 1.62, 11.46], [-3.24, 6.48, 11.46], [0.0, 0.0, 13.75], [1.62, 1.62, 13.75], [1.61, 1.62, 16.03], [-0.0, 12.95, 16.14], [6.41, 6.41, 18.48], [-4.86, 8.09, 18.24], [1.62, 4.86, 7.0], [0.0, 6.48, 6.79], [-0.0, 3.24, 9.18], [1.62, 4.86, 9.15], [1.62, 4.86, 11.46], [3.24, 3.24, 11.46], [0.0, 3.24, 13.75], [1.62, 4.86, 13.75], [1.62, 4.86, 16.04], [0.0, 3.24, 16.14], [0.06, 3.18, 18.48], [1.62, 4.86, 18.26], [1.62, 8.1, 7.0], [0.0, 9.72, 6.79], [-0.0, 6.48, 9.18], [1.62, 8.1, 9.15], [1.62, 8.1, 11.46], [3.24, 6.48, 11.46], [0.0, 6.48, 13.75], [1.62, 8.1, 13.75], [1.63, 8.1, 16.03], [-0.0, 6.47, 16.15], [-0.07, 6.44, 18.46], [1.62, 8.1, 18.24], [-4.86, 4.86, 7.0], [-6.47, 6.48, 6.79], [-0.0, 9.71, 9.18], [-4.86, 4.86, 9.15], [1.62, 11.34, 11.46], [3.24, 9.72, 11.46], [0.0, 9.72, 13.75], [1.62, 11.34, 13.75], [1.62, 11.34, 16.04], [0.0, 9.72, 16.15], [0.04, 9.65, 18.47], [-4.86, 4.86, 18.26], [-1.62, 11.34, 7.0], [3.24, 6.48, 6.79], [-3.24, 9.71, 9.18], [-1.62, 11.33, 9.15], [4.86, 4.86, 11.46], [0.0, 9.72, 11.46], [3.24, 3.24, 13.75], [4.86, 4.86, 13.75], [4.86, 4.87, 16.03], [3.24, 3.24, 16.15], [-3.17, 9.75, 18.47], [4.85, 4.86, 18.24], [-1.62, 1.62, 7.0], [-3.23, 3.24, 6.79], [3.24, 6.48, 9.18], [-1.62, 1.62, 9.15], [4.86, 8.1, 11.46], [6.48, 6.48, 11.46], [3.24, 6.48, 13.75], [4.86, 8.1, 13.75], [-1.62, 1.62, 16.04], [3.23, 6.48, 16.14], [3.17, 6.54, 18.48], [-1.62, 1.62, 18.2], [4.83, 8.1, 31.63], [-0.35, 11.99, 31.23], [0.3, 0.98, 29.36], [4.19, 6.16, 29.36], [4.83, 8.1, 27.19], [-0.35, 11.99, 27.2], [0.31, 0.98, 25.07], [4.19, 6.15, 25.07], [4.83, 8.1, 23.01], [-0.31, 11.98, 22.89], [0.29, 1.1, 20.85], [4.32, 6.16, 20.85], [-4.23, 6.81, 31.63], [-2.94, 4.21, 31.23], [-2.29, 6.16, 29.36], [1.6, 11.34, 29.36], [-4.23, 6.8, 27.19], [-2.94, 4.22, 27.2], [-2.29, 6.16, 25.05], [1.6, 11.34, 25.06], [-4.23, 6.78, 22.94], [-2.97, 4.22, 22.89], [-2.22, 6.12, 20.83], [1.6, 11.34, 20.53], [3.54, 4.22, 31.63], [-1.64, 8.1, 31.23], [-0.99, 10.04, 29.36], [-3.58, 8.75, 29.36], [3.54, 4.21, 27.19], [-1.64, 8.1, 27.2], [-1.0, 10.04, 25.05], [-3.58, 8.75, 25.05], [3.51, 4.22, 22.94], [-1.64, 8.1, 22.88], [-1.06, 10.08, 20.83], [-3.62, 8.68, 20.83], [0.95, 9.4, 31.63], [2.25, 6.81, 31.23], [2.89, 8.75, 29.36], [0.3, 7.45, 29.36], [0.95, 9.4, 27.19], [2.24, 6.81, 27.2], [2.88, 8.75, 25.07], [0.3, 7.45, 25.05], [0.95, 9.42, 22.94], [2.24, 6.77, 22.89], [2.9, 8.62, 20.84], [0.33, 7.53, 20.83], [-0.35, 5.51, 31.63], [0.95, 2.92, 31.23], [1.6, 4.86, 29.36], [-0.99, 3.57, 29.36], [-0.35, 5.51, 27.19], [0.95, 2.92, 27.2], [1.6, 4.86, 25.06], [-1.0, 3.58, 25.07], [-0.32, 5.51, 22.94], [0.95, 2.95, 22.89], [1.6, 4.87, 20.53], [-1.12, 3.56, 20.84]], "largest_force_eV_per_A": 0.019}, "run_times": ["structure search with the learned potential PET-MAD and D3 (156 atoms): 177 s on 16 vCPUs (AMD EPYC).", "r²SCAN+rVV10 relaxation of a slab in our DFT code, 5 runs (60 to 156 atoms): 33 to 425 s each on 16 vCPUs (AMD EPYC).", "r²SCAN+rVV10 single point of a slab in our DFT code, 5 runs (60 to 156 atoms): 95 to 697 s each on 16 vCPUs (AMD EPYC, Intel Xeon)."]}